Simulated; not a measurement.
{"formula": "K2TlRuCl6", "space_group": "P-1", "property": "Bader charges", "method": {"name": "r²SCAN+rVV10, with Bader's analysis of the density", "program": "our DFT code", "known_error": "In our tests on over 100 crystals, our DFT code's and VASP's mean charges of an element differed by 0.01 e in the median, and by about 0.3 e at most, in perchlorates, where our DFT code's match a calculation with all the electrons."}, "notes": ["Sites are numbered by element in the order of the structure's list, and are given only where an element's atoms differ by 0.05 e or more.", "A Bader charge is not an oxidation state: in a salt it's usually smaller, and in an alloy it also counts how the atoms share the space.", "Our own script averages the atoms' charges, and gives any maximum of the density on a bond between two like atoms of a non-metal or metalloid to those atoms.", "The values leave out spin–orbit coupling.", "The remaining notes are on the crystal's structure and ground state.", "Without a U, the gap in r²SCAN+rVV10 of a compound with moments on an open d shell can be several times too narrow.", "The magnetic orders were compared without spin–orbit coupling, which is strong on Ru, and can change which is lowest.", "r²SCAN+rVV10 can choose the wrong magnetic order, or give one to a crystal that really has none."], "values": {"mean_charges_e": {"K": 0.88, "Tl": 0.76, "Ru": 1.21, "Cl": -0.62}, "charges_of_unlike_sites_e": {"Cl1": -0.59, "Cl2": -0.65, "Cl3": -0.62}, "mean_basin_volumes_Å3": {"K": 22.5, "Tl": 30.3, "Ru": 13.5, "Cl": 30.8}}, "structure": {"cell": {"a": 6.794, "b": 7.039, "c": 7.55, "alpha": 63.88, "beta": 63.53, "gamma": 64.48}, "sites": [["K", "2i", 0.2664, 0.2269, 0.2732], ["Tl", "1a", 0, 0, 0], ["Ru", "1h", 0.5, 0.5, 0.5], ["Cl", "2i", 0.1774, 0.372, 0.6518], ["Cl", "2i", 0.2758, 0.7941, 0.6526], ["Cl", "2i", 0.3922, 0.7276, 0.1947]], "relaxed_in": "r²SCAN+rVV10", "starting_structure": "a calculated one from the Alexandria database"}, "ground_state": {"method": "r²SCAN+rVV10", "program": "our DFT code", "energy_above_hull_meV_per_atom": 47, "magnetic_order": "antiferromagnetic"}, "notes_on_the_results": {"notes": ["The remaining notes are on the crystal's structure and ground state.", "The crystal's relaxation began in space group R-3 with 10 atoms in the primitive cell, and didn't keep that symmetry."]}, "run_times": {"this_property": ["Our DFT code, r²SCAN+rVV10 single point with Bader charges (20 atoms, 108 k-points, spin-polarised): 1.7 min on 16 vCPUs (Intel Xeon)."]}}